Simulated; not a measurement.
{"formula": "CsNaV2O6", "space_group": "C2/c", "property": "refractive index and optical absorption", "method": {"name": "r²SCAN by independent particles, moved to HSE06's gap, without excitons, local fields, phonons or spin–orbit coupling", "program": "dft", "known_error": "In our tests on 54 crystals with direct gaps over 1.2 eV, it missed the refractive index measured below the gap by 3% on average, while Abbe numbers were about a quarter too high, and absorption near the edge was often only half the measured."}, "notes": ["The onsets share the error of HSE06's gap. In our tests on 35 oxides of early transition metals to which it gave over 4 eV, HSE06's gap was always wider than the measured one, mostly an edge of absorption, by 1.0 eV on average.", "Coordinates of k are in the reciprocal axes of the conventional cell.", "The remaining notes are on the crystal's structure and ground state.", "In a chromate or an alkali metal's vanadate, the gap in r²SCAN can be too wide, as four were by 15 to 23% in our tests."], "structure": {"cell": {"a": 10.476, "b": 12.505, "c": 5.852, "beta": 103.45}, "sites": [["Cs", "4e", 0, 0.1115, 0.25], ["Na", "4e", 0, 0.7489, 0.25], ["V", "8f", 0.1946, 0.4247, 0.1747], ["O", "8f", 0.1072, 0.3166, 0.0979], ["O", "8f", 0.148, 0.1075, 0.7684], ["O", "8f", 0.1619, 0.4808, 0.4388]], "relaxed_in": "r²SCAN", "starting_structure": "a calculated one from the Alexandria database"}, "values": {"refractive_index_at_long_wavelengths": 1.8, "electronic_permittivity": 3.23, "refractive_index_at_589_nm": 1.85, "refractive_index_at_589_nm_by_polarisation": {"at 12° from c": 1.78, "along b": 1.86, "at 26° from a": 1.89}, "birefringence_at_long_wavelengths": 0.106, "birefringence_at_589_nm": 0.11, "abbe_number": 24, "onset_of_direct_absorption_at_1_per_μm_eV": 4.62, "onset_above_band_gap_eV": 0.1, "onset_of_direct_absorption_at_10_per_μm_eV": 4.92, "direct_absorption_at_589_nm_per_μm": 0, "efficiency_of_an_ideal_solar_cell_0.5_μm_thick_by_direct_absorption_percent": 0.0}, "ground_state": {"method": "r²SCAN", "program": "dft", "energy_above_hull_meV_per_atom": 56, "magnetic_order": "none"}, "notes_on_the_results": {"notes": ["Every transition is moved up by 1.19 eV, which makes the least direct gap 4.54 eV, as in HSE06. That is also its band gap, to within 0.02 eV.", "The transition across r²SCAN's least direct gap, at the zone-boundary point k = (0, 1, 0), is forbidden or nearly so: its Kane energy 2|p|²/m is under 0.01 eV. The first transition at that point whose mean Kane energy is 1 eV or more lies 0.53 eV higher.", "The polarisations' onsets lie close together: their spread, from where one reaches 1 per μm to where all do, is 0.08 eV.", "Up to 12 eV, the mean ε₂, smoothed by 0.1 eV, has 5 peaks, of which the lowest in energy and the most prominent are 4.5 at 5.8 eV, 3.4 at 6.6 eV, 4.5 at 9.1 eV and 3.7 at 10.2 eV."]}, "run_times": {"this_property": ["HSE06 single point with band energies (20 atoms, 16 k-points, bands at 1 k-point): 21 s on 16 vCPUs (Intel Xeon).", "r²SCAN single point with independent-particle optics (20 atoms, 48 k-points, 24-point k-mesh for the optics, 174 bands, k·p interpolation between the k-points): 2.4 min on 4 vCPUs (Intel Xeon).", "r²SCAN single point with independent-particle optics (20 atoms, 48 k-points, 1 k-point for the optics, 56 empty bands): 50 s on 4 vCPUs (Intel Xeon).", "Together these used 19 vCPU-minutes."]}}